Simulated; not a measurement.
{"fragment": "SiCl3OC(CH3)(CHC(CH3)(O))", "formula": "SiC5H7O2Cl3", "face": "MnP-type RhSi(011)", "about": "Part of a network of reactions for the thermal atomic layer deposition of RhSi on itself. The slab was cut from the crystal at rev-vdW-DF2's lattice (a = 5.570, b = 3.107, c = 6.393 Å), and is 7.0 Å thick, with its lowest 50% of atoms held and Si outermost. In rev-vdW-DF2 it had the lowest surface energy of 38 endings of 9 low-index faces that aren't polar, each in its smallest cell, at chemical potentials midway between those of the film's equilibria with its two neighbouring solids. In rev-vdW-DF2's tests of this slab with Cl, CO and an adatom, a finer k-mesh than the energies' moved an energy of adsorption by up to 0.02 eV (1.2%), and more held layers by 0.05 eV (3.8%), where the percentages are of those energies' mean size. The film is taken to be this form of the crystal, though it may grow in another, or be amorphous.", "method": "Plane-wave PAW DFT. rev-vdW-DF2 made the structures and vibrations, from starts that learned potentials proposed, and r²SCAN+rVV10, optB88-vdW and RPBE are single points on those structures. optB88-vdW is close kin to rev-vdW-DF2, so their agreement shows little, and RPBE has no dispersion, so it binds large fragments too weakly. A star marks what is adsorbed. Each fragment is alone in its cell on a clean face, where a film that grows is crowded and rough. Energies are electronic, with no zero-point energy unless they say so. The slab is Rh48Si48, with its lowest 48 atoms held, in a cell of 1.58 nm² by 25 Å, with a dipole correction. Its k-mesh is 2×2 shifted for structures and 2×2 shifted for energies, which are extrapolated from a Gaussian smearing of 0.2 eV. Each energy had a search for lower electronic states. rev-vdW-DF2's also tested for a magnet, and the other methods have spin only where it found one. Free molecules and solids were relaxed in rev-vdW-DF2 too, in cells and meshes of their own, and each method has one cutoff for them and the slab. Atoms count as bonded within 1.22 times the sum of their covalent radii plus 0.1 Å, and hollows of different stacking aren't told apart. Wavenumbers are with the slab held still, so by the reduced mass the stretch of a bond to one of its atoms is too low, by up to about half where that atom is much the lighter.", "search": "The learned potential PET-MAD relaxed 112 starts, which were made by bringing the free molecule down onto the face, so a form that lies behind a barrier isn't among them. It then tried 96 changes to the lowest. Another learned potential relaxed 144 more starts. DFT relaxed 5 of the proposed structures. Its state came from none of those searches' starts, but from a second search or a saddle's descent.", "known_errors": ["Against 9 binding energies of H, O and small molecules on Ru, Rh and Ir, derived from measurements, the mean absolute error was 0.33 eV (29% of the mean size) in rev-vdW-DF2, 0.49 (43%) in r²SCAN+rVV10, 0.33 (29%) in optB88-vdW and 0.29 (25%) in RPBE. In rev-vdW-DF2, all of them were too strong. RPBE's error is mostly that of NH₃ and two alkanes, which it binds too weakly or not at all. In rev-vdW-DF2, 7 differences between them of over 0.2 eV (0.61 on average) were 25% off, and 100% had the right sign. So rev-vdW-DF2 missed our pass mark (0.2 eV and 25%, with differences under 50% off and 85% right in sign). Trends between faces are barely tested. No measured case had a halogen, a precursor or a large ligand, or was on Mo or a compound.", "A random 75 early fragments were searched again, about three times as hard and from another seed. In rev-vdW-DF2 that found a state over 0.1 eV lower (3% of a mean formation energy) in 6 of them, by at most 0.8 eV. The larger ones among them had had about 50 to 65 starts on PET-MAD, where later ones have 112."], "adsorption_energy_eV": {"reaction": "SiCl3OC(CH3)(CHC(CH3)(O))(g) → SiCl3OC(CH3)(CHC(CH3)(O))*", "rev-vdW-DF2": -2.11, "r²SCAN+rVV10": -2.4, "optB88-vdW": -2.31, "RPBE": -0.37, "range": "2.03 eV, 113% of their mean size (0.29 eV without RPBE)", "signs": "agree"}, "formation_energy_eV": {"reaction": "5 CH4(g) + 2 H2O(g) + SiH4(g) + 3 HCl(g) → SiCl3OC(CH3)(CHC(CH3)(O))* + 12 H2(g)", "rev-vdW-DF2": 0.4, "r²SCAN+rVV10": 0.63, "optB88-vdW": -0.03, "RPBE": 3.68, "range": "3.71 eV, 313% of their mean size (0.66 eV without RPBE)", "signs": "too near zero to tell"}, "desorption": {"about": "Whole, by detailed balance with an ideal gas, assuming that every collision sticks with no barrier, on 15 sites a nm². It may react sooner. The adsorbate's atoms vibrate harmonically on a rigid slab, with imaginary modes and those under 50 cm⁻¹ raised to that, which understates the entropy of what is loosely bound.", "°C": [200, 300, 400], "rev-vdW-DF2_zero_point_change_on_adsorbing_eV": -0.0, "free_energy_of_adsorption_at_10_Pa_eV": {"rev-vdW-DF2": [-0.6, -0.29, 0.02], "r²SCAN+rVV10": [-0.89, -0.58, -0.27], "optB88-vdW": [-0.8, -0.48, -0.18]}, "log10_rate_constant_per_s": {"rev-vdW-DF2": [-2.6, 1.2, 3.8], "r²SCAN+rVV10": [-5.8, -1.4, 1.6], "optB88-vdW": [-4.8, -0.6, 2.3], "range": [3.2, 2.6, 2.2]}, "unbound_at_this_structure_or_too_weakly_bound_for_a_rate_in": ["RPBE"]}, "in_rev-vdW-DF2": {"bonded": "O to 1 Si; C to 1 Si", "bonds_to_the_slab_Å": {"O6–Si(s)": [1.7], "C9–Si(s)": [1.96]}, "own_bonds_Å": {"C1–C5": 1.49, "C5–O6": 1.38, "C5–C7": 1.37, "C7–C9": 1.51, "C9–C10": 1.52, "C9–O14": 1.46, "O14–Si15": 1.61, "Si15–Cl16": 2.04, "Si15–Cl17": 2.04, "Si15–Cl18": 2.06}, "bader_charge_e": -1.38, "bader_charges_e": {"C1": 0.03, "C5": 0.49, "O6": -1.34, "C7": -0.06, "C9": -0.11, "C10": 0.02, "O14": -1.36, "Si15": 2.97, "Cl16": -0.73, "Cl17": -0.73, "Cl18": -0.74}, "work_function_eV": {"clean": 4.84, "with_it": 4.76}, "largest_move_of_a_slab_atom_Å": 0.25, "wavenumbers_cm-1": "22 33 41 54 68 85 103 141 148 158 184 187 200 216 231 250 260 300 306 345 411 442 492 515 559 578 596 643 745 800 844 909 998 1011 1014 1045 1070 1141 1161 1287 1352 1355 1404 1412 1425 1427 1555 2910 2933 2966 3002 3034 3036 3080", "poses_and_their_eV_above_it_on_the_structures_mesh": [["O to 1 Si; C to 1 Si", 0.0], ["O to 1 Si; C to 1 Si", 0.1], ["O to 1 Si; C to 1 Si", 0.17]], "structure_Å": "C1 0.00 0.00 2.60; H2 0.41 0.41 3.54; H3 0.05 0.81 1.86; H4 -1.05 -0.28 2.76; C5 0.84 -1.16 2.18; O6 2.14 -0.80 1.88; C7 0.40 -2.45 2.22; H8 -0.66 -2.58 2.46; C9 1.16 -3.76 2.17; C10 2.53 -3.73 2.82; H11 3.01 -4.72 2.77; H12 2.45 -3.42 3.88; H13 3.19 -3.02 2.30; O14 0.27 -4.70 2.86; Si15 0.44 -6.18 3.46; Cl16 1.16 -6.17 5.38; Cl17 -1.42 -7.03 3.45; Cl18 1.71 -7.34 2.33; Si(s) 2.47 -0.83 0.21; Si(s) 1.16 -4.12 0.24"}, "run_times": ["a search for a fragment's poses with the learned potential PET-MAD (114 atoms): 1,246 s on 16 vCPUs (AMD EPYC).", "relaxations with a learned potential, and not DFT (114 atoms): 47 s on one shared H100.", "rev-vdW-DF2 relaxation of a slab, 6 runs (96 to 114 atoms): 34 to 306 s each on 16 vCPUs (AMD EPYC, Intel Xeon).", "rev-vdW-DF2 single point on a slab, with a search for lower electronic states, 3 runs (96 to 114 atoms): 30 to 346 s each on 16 vCPUs (AMD EPYC).", "r²SCAN+rVV10 single point on a slab, with a search for lower electronic states, 2 runs (96 to 114 atoms): 138 to 229 s each on 16 vCPUs (AMD EPYC).", "optB88-vdW single point on a slab, with a search for lower electronic states, 2 runs (96 to 114 atoms): 26 to 48 s each on 16 vCPUs (AMD EPYC).", "RPBE single point on a slab, with a search for lower electronic states, 2 runs (96 to 114 atoms): 19 to 44 s each on 16 vCPUs (AMD EPYC, Intel Xeon).", "rev-vdW-DF2 force constants of an adsorbate by finite differences in the DFT code, 3 runs (114 atoms): 671 to 918 s each on 16 vCPUs (AMD EPYC)."]}